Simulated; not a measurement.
{"formula": "Cs3Ca2NpSe6", "space_group": "C2/m", "property": "electric field gradients and quadrupole couplings", "method": {"name": "r²SCAN+rVV10", "program": "dft", "known_error": "In our tests on 74 crystals, none a known magnet or with a U, 83 quadrupole couplings lay typically 10% from the measured ones, but small ones can be far off, and in four salts with nearly degenerate d orbitals Fe's Mössbauer splittings were mostly 1.6 to 3 times too large."}, "notes": ["The gradients are for atoms at rest. Vzz is the tensor's principal value of largest size. A coupling is the size of eQVzz/h, for the isotope's tabulated quadrupole moment Q (Stone, IAEA, INDC(NDS)-0833, 2021). A site's number counts its element's sites in the structure's order.", "Spin–orbit coupling is left out, which can move the gradients at and beside Np. In our tests it moved some heavy elements' by next to nothing, and Bi's in Bi₂Se₃ by over half.", "The gradients are those of the magnetic state, whose order, uneven filling of the orbitals or slight distortion can give a site a gradient or an asymmetry that the structure's symmetry forbids. Where it makes a site's atoms differ, the largest is given. An NQR line leaves out the hyperfine field of that order, which would split it.", "The remaining notes are on the crystal's structure and ground state.", "A partly filled 5f shell has several states in r²SCAN, and a calculation can end in one that is up to 0.1 eV per atom above the lowest, with another gap and another ranking of the magnetic orders.", "The ground state's moments on neptunium are the spins alone, without the orbital moments that spin–orbit coupling brings. The real moments on neptunium, and their order, may be quite different, or they may vanish.", "r²SCAN puts the filled 5f levels of neptunium too high and the empty ones too low, so the real gap may be much wider than r²SCAN's.", "r²SCAN+rVV10 can choose the wrong magnetic order, or give one to a crystal that really has none."], "structure": {"cell": {"a": 7.378, "b": 12.761, "c": 8.66, "beta": 106.39}, "sites": [["Cs", "2a", 0, 0, 0], ["Cs", "4g", 0, 0.3255, 0], ["Ca", "4h", 0, 0.1658, 0.5], ["Np", "2d", 0, 0.5, 0.5], ["Se", "4i", 0.2523, 0, 0.6908], ["Se", "8j", 0.2182, 0.3439, 0.6864]], "relaxed_in": "r²SCAN+rVV10", "starting_structure": "a calculated one from the Alexandria database"}, "values": {"sites": {"Cs1": {"Vzz_1e21_V_per_m2": -15.0, "asymmetry": 0.0, "isotope": "133Cs", "quadrupole_coupling_size_MHz": 1.25, "highest_NQR_line_MHz": 0.267}, "Cs2": {"Vzz_1e21_V_per_m2": -14.4, "asymmetry": 0.03, "isotope": "133Cs", "quadrupole_coupling_size_MHz": 1.19, "highest_NQR_line_MHz": 0.255}, "Ca": {"Vzz_1e21_V_per_m2": 0.73, "asymmetry": 0.27, "Vzz_axis": "at 61° to its shortest bond (to Se)", "isotope": "43Ca", "quadrupole_coupling_size_MHz": 0.721, "highest_NQR_line_MHz": 0.153}, "Np": {"Vzz_1e21_V_per_m2": null}, "Se1": {"Vzz_1e21_V_per_m2": 4.69, "asymmetry": 0.08}, "Se2": {"Vzz_1e21_V_per_m2": 5.15, "asymmetry": 0.16}}}, "ground_state": {"method": "r²SCAN+rVV10", "program": "dft", "energy_above_hull_meV_per_atom": 37, "magnetic_order": "antiferromagnetic"}, "notes_on_the_results": {"notes": ["In 10²¹ V/m², Vzz comes out as +9.78 (asymmetry 0.21) at Np. That isn't given as a value, since the f shell may be partly filled, and this calculation can't be relied on for which of its orbitals are filled."]}, "run_times": {"this_property": ["r²SCAN+rVV10 single point with electric field gradients (24 atoms, 60 k-points, spin-polarised): 73 s on 16 vCPUs (AMD EPYC)."]}}